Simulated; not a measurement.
{"formula": "Nb3O7F", "space_group": "Cm", "property": "second-order optical susceptibility", "method": {"name": "r²SCAN perturbation theory to third order, for the electrons at low frequency with the ions held", "program": "The DFT code, with our own scripts for the figures over directions", "known_error": "In our tests on 17 crystals with gaps over 1.5 eV in r²SCAN, a main entry was typically 15% from the one measured with infrared light and at worst 3 times it, in NaNO₂, and small entries were far rougher."}, "notes": ["The response has local fields but no excitons, and keeps r²SCAN's own gap, which is about 3.0 eV on its k-mesh, though a mesh can miss the band edges.", "d is half of χ⁽²⁾, in Voigt's notation with x, y and z along a, b and c. Symmetry, and Kleinman's at low frequency, gives the entries that aren't listed, and all change sign in the inverted crystal.", "A powder's d is Kurtz and Perry's root mean square over orientations, which ignores phase matching. The largest d is a size, without its sign.", "Miller's ratio is the powder's d over the cube of the mean linear susceptibility.", "The remaining notes are on the crystal's structure and ground state.", "The gap in r²SCAN is typically 20 to 30% too narrow, by our tests."], "values": {"powder_d_pm_per_V": 6.41, "largest_d_with_pump_and_harmonic_polarised_alike_pm_per_V": 12.5, "light_polarised_for_that_d": "along c", "d_pm_per_V": {"d33": -12.5, "d31": -3.62, "d32": -0.81, "d11": -0.21, "d13": -0.12, "d12": -0.05}, "refractive_indices_for_light_polarised": {"at θ = 81° from z and φ = 180° from x": 2.185, "along b": 2.211, "at θ = 9° from z and φ = 0° from x": 2.323}, "miller_ratio_pm_per_V": 0.099}, "structure": {"cell": {"a": 10.667, "b": 6.418, "c": 3.943, "beta": 90.16}, "sites": [["Nb", "2a", 0, 0, 0], ["Nb", "2a", 0.3019, 0, 0.1137], ["Nb", "2a", 0.6045, 0, 0.0911], ["O", "2a", 0.302, 0, 0.5639], ["O", "2a", 0.6134, 0, 0.5434], ["O", "2a", 0.9913, 0, 0.5493], ["O", "4b", 0.1569, 0.192, 0.0439], ["O", "4b", 0.4475, 0.1922, 0.0556], ["F", "2a", 0.8024, 0, 0.0476]], "relaxed_in": "r²SCAN", "starting_structure": "a guess, made by putting other elements into another crystal's structure, and relaxing or resizing it with learned potentials"}, "ground_state": {"method": "r²SCAN", "program": "dft", "energy_above_hull_meV_per_atom": 1, "magnetic_order": "none"}, "run_times": {"this_property": ["r²SCAN DFPT Raman tensors and χ⁽²⁾ with their ground state (11 atoms, 36 k-points, 200-point k-mesh for the density and further k-points of its own for the field's response): 1.7 min on 16 vCPUs (Intel Xeon)."]}}